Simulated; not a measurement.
{"formula": "Er2S3", "space_group": "P2_1/m", "property": "the gap and the moments in a hybrid functional", "method": {"name": "a hybrid functional, starting from the crystal as relaxed in r²SCAN", "program": "dft", "settings": {"hybrid": "B3LYP"}, "run_in": "B3LYP", "as_run": ["The DFT code calculated the crystal as relaxed in r²SCAN, with no atom moved, in B3LYP, which has 20% exact exchange at every range, with parameters fitted to molecules."], "in_general": "Bands and any moments are made self-consistent in the hybrid from the ground state's magnetic order, with atoms held and without spin–orbit coupling. The less a crystal screens, the more exact exchange it needs. In our tests against 125 nonmagnetic solids' measured gaps, HSE06 was mostly nearer where PBE0 gave under 5 eV, which averaged 0.5 too wide. PBE0 was nearer above. Beyond 6.5 eV both fell short. The DFT code gives the levels and the moments, and our own scripts find the band edges among them.", "caveats": ["The 4f electrons of Er are held in the core, so these bands lack their levels, some of which may really lie inside a gap.", "Our PAW files hold the 4f electrons of Er in the core, as those of a trivalent ion, so its 4f moments and levels are left out unless a method treats that shell by name."]}, "notes": ["The DFT code calculated the crystal as relaxed in r²SCAN, with no atom moved, in B3LYP, which has 20% exact exchange at every range, with parameters fitted to molecules.", "The 4f electrons of Er are held in the core, so these bands lack their levels, some of which may really lie inside a gap."], "structure": {"cell": {"a": 10.077, "b": 3.975, "c": 17.489, "beta": 98.64}, "sites": [["Er", "2e", 0.0131, 0.25, 0.1006], ["Er", "2e", 0.3112, 0.25, 0.4797], ["Er", "2e", 0.3124, 0.25, 0.7793], ["Er", "2e", 0.3758, 0.25, 0.0701], ["Er", "2e", 0.6699, 0.25, 0.7183], ["Er", "2e", 0.9515, 0.25, 0.3852], ["S", "2e", 0.1328, 0.25, 0.969], ["S", "2e", 0.1815, 0.25, 0.3187], ["S", "2e", 0.2309, 0.25, 0.6273], ["S", "2e", 0.4477, 0.25, 0.9247], ["S", "2e", 0.4928, 0.25, 0.2322], ["S", "2e", 0.5485, 0.25, 0.5759], ["S", "2e", 0.7898, 0.25, 0.8681], ["S", "2e", 0.8624, 0.25, 0.2174], ["S", "2e", 0.8844, 0.25, 0.5323]], "relaxed_in": "r²SCAN", "starting_structure": "a measured one from the Crystallography Open Database"}, "values": {"band_gap_by_B3LYP_in_eV": 2.77}, "notes_on_the_results": {"notes": ["Band gap (B3LYP): 2.77 eV, direct, at Γ. r²SCAN's own gap is 1.81 eV, and direct."]}, "run_times": {"this_calculation": ["B3LYP single point with band energies (30 atoms, 18 k-points, bands at 3 k-points): 3.6 min on 32 vCPUs (AMD EPYC)."]}}